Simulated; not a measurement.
{"series": "A free film of a compound in the phase antipolar orthorhombic (Pbca) with (210) faces, 5 layers of cations thick, at its crystal's own lattice, bare", "what_changes": "the compound", "about": "These values are gathered from the members' own records, and the series may have further members that aren't given here. A pair of members is compared in the methods that have both. The methods disagree on it if two put it in opposite orders, each by more than any stated margin, and it's otherwise too close to tell if one is within that margin. Signs are counted likewise. A percentage is null where the mean size is within the margin. Agreement between methods doesn't show that they're right.", "quantities": [{"quantity": "the mean surface energy of its two faces, in J/m²", "methods_and_checks": ["Single points, in VASP unless another code is named, on r²SCAN+rVV10 structures that the learned potential PET-MAD searched, at 0 K with static nuclei. One-shot HSE06 is HSE06's energy and levels on r²SCAN+rVV10's orbitals, without self-consistency. r²SCAN+rVV10's bare surface energies, as means over Wulff shapes, against 17 measured on oxides, nearly all by calorimetry on powders: 28% off on average (our mark is 25%), and 7 are too large in size; the changes between them are 79% off (mark 50%), and 37 of 49 go the right way. This missed our marks. The measurements disagree too: monoclinic ZrO2 has 3.45 J/m² by its heat of solution (Radha et al., 2009), and 1.93 by that of adsorbing water (Drazin and Castro, 2015). r²SCAN+rVV10's shifts of the outer atoms, against 18 from diffraction on TiO2, Al2O3, MgO and ZnO: 64% off on average (our mark is 40%), and 12 are too large in size; 16 of 18 have the right sign. This missed our marks. A search with twice the effort, from another seed, found a lower form, by over 0.02 J/m², in 0 of 40 bare films that keep their phase. The largest gain was 0.00 J/m², or 0% of their mean surface energy. The records give the forms so found, but a film with no such start may have missed as much."], "members": [{"member": "HfO2", "note": "A film that we count as having left this phase is 0.09 J/m² lower in r²SCAN+rVV10. It was cut through a plane of cations, which left at least one face grooved or stepped, with its outer plane only partly filled. Its layers here are equal groups of cations in order of their heights as cut, and one may span two planes.", "r²SCAN+rVV10": 2.159, "r²SCAN": 1.884, "PBEsol": 1.747, "LDA": 1.989, "one-shot HSE06": 1.707}, {"member": "ZrO2", "note": "A film that we count as having left this phase is 0.09 J/m² lower in r²SCAN+rVV10. It was cut through a plane of cations, which left at least one face grooved or stepped, with its outer plane only partly filled. Its layers here are equal groups of cations in order of their heights as cut, and one may span two planes.", "r²SCAN+rVV10": 1.95, "r²SCAN": 1.696, "PBEsol": 1.576, "LDA": 1.821, "one-shot HSE06": 1.553}, {"member": "Hf0.5Zr0.5O2", "note": "A film that we count as having left this phase is 0.09 J/m² lower in r²SCAN+rVV10. Its cut leaves two unlike faces.", "r²SCAN+rVV10": 2.049, "r²SCAN": 1.8, "PBEsol": 1.69, "LDA": 1.919, "one-shot HSE06": 1.669}], "agreement": {"margin": 0.02, "all methods": {"on_each_member's_sign": {"agree": 3, "disagree": 0}, "on_each_pair's_order": {"agree": 3, "disagree": 0}}, "r²SCAN against r²SCAN+rVV10": {"on_each_member's_sign": {"agree": 3, "disagree": 0}, "on_each_pair's_order": {"agree": 3, "disagree": 0}, "mean_difference": -0.259, "mean_absolute_difference_as_percent_of_the_mean_size": 12.6, "mean_absolute_difference_in_changes_between_members_as_percent_of_their_mean_size": 12.4}, "PBEsol against r²SCAN+rVV10": {"on_each_member's_sign": {"agree": 3, "disagree": 0}, "on_each_pair's_order": {"agree": 3, "disagree": 0}, "mean_difference": -0.382, "mean_absolute_difference_as_percent_of_the_mean_size": 18.6, "mean_absolute_difference_in_changes_between_members_as_percent_of_their_mean_size": 25.4}, "LDA against r²SCAN+rVV10": {"on_each_member's_sign": {"agree": 3, "disagree": 0}, "on_each_pair's_order": {"agree": 3, "disagree": 0}, "mean_difference": -0.143, "mean_absolute_difference_as_percent_of_the_mean_size": 7.0, "mean_absolute_difference_in_changes_between_members_as_percent_of_their_mean_size": 19.6}, "one-shot HSE06 against r²SCAN+rVV10": {"on_each_member's_sign": {"agree": 3, "disagree": 0}, "on_each_pair's_order": {"agree": 3, "disagree": 0}, "mean_difference": -0.41, "mean_absolute_difference_as_percent_of_the_mean_size": 20.0, "mean_absolute_difference_in_changes_between_members_as_percent_of_their_mean_size": 34.4}}}, {"quantity": "the film's energy over the compound's usual crystal, in meV per cation", "methods_and_checks": ["Single points, in VASP unless another code is named, on r²SCAN+rVV10 structures that the learned potential PET-MAD searched, at 0 K with static nuclei. One-shot HSE06 is HSE06's energy and levels on r²SCAN+rVV10's orbitals, without self-consistency. r²SCAN+rVV10's bare surface energies, as means over Wulff shapes, against 17 measured on oxides, nearly all by calorimetry on powders: 28% off on average (our mark is 25%), and 7 are too large in size; the changes between them are 79% off (mark 50%), and 37 of 49 go the right way. This missed our marks. The measurements disagree too: monoclinic ZrO2 has 3.45 J/m² by its heat of solution (Radha et al., 2009), and 1.93 by that of adsorbing water (Drazin and Castro, 2015). r²SCAN+rVV10's shifts of the outer atoms, against 18 from diffraction on TiO2, Al2O3, MgO and ZnO: 64% off on average (our mark is 40%), and 12 are too large in size; 16 of 18 have the right sign. This missed our marks. A search with twice the effort, from another seed, found a lower form, by over 0.02 J/m², in 0 of 40 bare films that keep their phase. The largest gain was 0.00 J/m², or 0% of their mean surface energy. The records give the forms so found, but a film with no such start may have missed as much."], "members": [{"member": "HfO2", "note": "A film that we count as having left this phase is 0.09 J/m² lower in r²SCAN+rVV10. It was cut through a plane of cations, which left at least one face grooved or stepped, with its outer plane only partly filled. Its layers here are equal groups of cations in order of their heights as cut, and one may span two planes.", "r²SCAN+rVV10": 1004.7, "r²SCAN": 899.6, "PBEsol": 835.5, "LDA": 932.3, "one-shot HSE06": 832.3}, {"member": "ZrO2", "note": "A film that we count as having left this phase is 0.09 J/m² lower in r²SCAN+rVV10. It was cut through a plane of cations, which left at least one face grooved or stepped, with its outer plane only partly filled. Its layers here are equal groups of cations in order of their heights as cut, and one may span two planes.", "r²SCAN+rVV10": 922.7, "r²SCAN": 824.0, "PBEsol": 769.4, "LDA": 868.1, "one-shot HSE06": 772.4}, {"member": "Hf0.5Zr0.5O2", "note": "A film that we count as having left this phase is 0.09 J/m² lower in r²SCAN+rVV10. Its cut leaves two unlike faces.", "r²SCAN+rVV10": 960.8, "r²SCAN": 866.0, "PBEsol": 815.5, "LDA": 906.8, "one-shot HSE06": 819.7}], "agreement": {"margin": 3.0, "all methods": {"on_each_member's_sign": {"agree": 3, "disagree": 0}, "on_each_pair's_order": {"agree": 3, "disagree": 0}}, "r²SCAN against r²SCAN+rVV10": {"on_each_member's_sign": {"agree": 3, "disagree": 0}, "on_each_pair's_order": {"agree": 3, "disagree": 0}, "mean_difference": -99.5, "mean_absolute_difference_as_percent_of_the_mean_size": 10.3, "mean_absolute_difference_in_changes_between_members_as_percent_of_their_mean_size": 12.6}, "PBEsol against r²SCAN+rVV10": {"on_each_member's_sign": {"agree": 3, "disagree": 0}, "on_each_pair's_order": {"agree": 3, "disagree": 0}, "mean_difference": -156.0, "mean_absolute_difference_as_percent_of_the_mean_size": 16.2, "mean_absolute_difference_in_changes_between_members_as_percent_of_their_mean_size": 29.1}, "LDA against r²SCAN+rVV10": {"on_each_member's_sign": {"agree": 3, "disagree": 0}, "on_each_pair's_order": {"agree": 3, "disagree": 0}, "mean_difference": -60.3, "mean_absolute_difference_as_percent_of_the_mean_size": 6.3, "mean_absolute_difference_in_changes_between_members_as_percent_of_their_mean_size": 22.4}, "one-shot HSE06 against r²SCAN+rVV10": {"on_each_member's_sign": {"agree": 3, "disagree": 0}, "on_each_pair's_order": {"agree": 3, "disagree": 0}, "mean_difference": -155.0, "mean_absolute_difference_as_percent_of_the_mean_size": 16.1, "mean_absolute_difference_in_changes_between_members_as_percent_of_their_mean_size": 38.2}}}, {"quantity": "the film's gap, in eV", "methods_and_checks": ["Single points, in VASP unless another code is named, on r²SCAN+rVV10 structures that the learned potential PET-MAD searched, at 0 K with static nuclei. One-shot HSE06 is HSE06's energy and levels on r²SCAN+rVV10's orbitals, without self-consistency. The crystals' ionisation energies in HSE06, one-shot or self-consistent, against 9 from photoemission on oxides and GaN: 7% off on average (our mark is 10%), and 3 are too large in size; the changes between them are 71% off (mark 50%), and 24 of 27 go the right way. This missed our marks. A search with twice the effort, from another seed, found a lower form, by over 0.02 J/m², in 0 of 40 bare films that keep their phase. The largest gain was 0.00 J/m², or 0% of their mean surface energy. The records give the forms so found, but a film with no such start may have missed as much. One-shot gaps are wider than self-consistent ones by 10% in TiO2, 32% in CeO2, and within 5% of them in our other compounds that had both."], "members": [{"member": "HfO2", "note": "A film that we count as having left this phase is 0.09 J/m² lower in r²SCAN+rVV10. It was cut through a plane of cations, which left at least one face grooved or stepped, with its outer plane only partly filled. Its layers here are equal groups of cations in order of their heights as cut, and one may span two planes.", "r²SCAN+rVV10": 4.33, "one-shot HSE06": 5.38}, {"member": "ZrO2", "note": "A film that we count as having left this phase is 0.09 J/m² lower in r²SCAN+rVV10. It was cut through a plane of cations, which left at least one face grooved or stepped, with its outer plane only partly filled. Its layers here are equal groups of cations in order of their heights as cut, and one may span two planes.", "r²SCAN+rVV10": 4.01, "one-shot HSE06": 5.23}, {"member": "Hf0.5Zr0.5O2", "note": "A film that we count as having left this phase is 0.09 J/m² lower in r²SCAN+rVV10. Its cut leaves two unlike faces.", "r²SCAN+rVV10": 3.59, "one-shot HSE06": 4.83}], "agreement": {"margin": 0.05, "one-shot HSE06 against r²SCAN+rVV10": {"on_each_member's_sign": {"agree": 3, "disagree": 0}, "on_each_pair's_order": {"agree": 3, "disagree": 0}, "mean_difference": 1.17, "mean_absolute_difference_as_percent_of_the_mean_size": 29.4, "mean_absolute_difference_in_changes_between_members_as_percent_of_their_mean_size": 25.7}}}, {"quantity": "the crystal's ionisation energy through the film's faces, as their mean, in eV", "methods_and_checks": ["Single points, in VASP unless another code is named, on r²SCAN+rVV10 structures that the learned potential PET-MAD searched, at 0 K with static nuclei. One-shot HSE06 is HSE06's energy and levels on r²SCAN+rVV10's orbitals, without self-consistency. The crystals' ionisation energies in HSE06, one-shot or self-consistent, against 9 from photoemission on oxides and GaN: 7% off on average (our mark is 10%), and 3 are too large in size; the changes between them are 71% off (mark 50%), and 24 of 27 go the right way. This missed our marks. A search with twice the effort, from another seed, found a lower form, by over 0.02 J/m², in 0 of 40 bare films that keep their phase. The largest gain was 0.00 J/m², or 0% of their mean surface energy. The records give the forms so found, but a film with no such start may have missed as much. One-shot gaps are wider than self-consistent ones by 10% in TiO2, 32% in CeO2, and within 5% of them in our other compounds that had both."], "members": [{"member": "HfO2", "note": "A film that we count as having left this phase is 0.09 J/m² lower in r²SCAN+rVV10. It was cut through a plane of cations, which left at least one face grooved or stepped, with its outer plane only partly filled. Its layers here are equal groups of cations in order of their heights as cut, and one may span two planes.", "r²SCAN+rVV10": 6.83, "one-shot HSE06": 7.59}, {"member": "ZrO2", "note": "A film that we count as having left this phase is 0.09 J/m² lower in r²SCAN+rVV10. It was cut through a plane of cations, which left at least one face grooved or stepped, with its outer plane only partly filled. Its layers here are equal groups of cations in order of their heights as cut, and one may span two planes.", "r²SCAN+rVV10": 6.64, "one-shot HSE06": 7.39}, {"member": "Hf0.5Zr0.5O2", "note": "A film that we count as having left this phase is 0.09 J/m² lower in r²SCAN+rVV10. Its cut leaves two unlike faces.", "r²SCAN+rVV10": 6.39, "one-shot HSE06": 7.15}], "agreement": {"margin": 0.05, "one-shot HSE06 against r²SCAN+rVV10": {"on_each_member's_sign": {"agree": 3, "disagree": 0}, "on_each_pair's_order": {"agree": 3, "disagree": 0}, "mean_difference": 0.757, "mean_absolute_difference_as_percent_of_the_mean_size": 11.4, "mean_absolute_difference_in_changes_between_members_as_percent_of_their_mean_size": 2.3}}}, {"quantity": "the mean surface stress, in N/m", "methods_and_checks": ["Single points, in VASP unless another code is named, on r²SCAN+rVV10 structures that the learned potential PET-MAD searched, at 0 K with static nuclei. One-shot HSE06 is HSE06's energy and levels on r²SCAN+rVV10's orbitals, without self-consistency. It hasn't been checked against measurements. A search with twice the effort, from another seed, found a lower form, by over 0.02 J/m², in 0 of 40 bare films that keep their phase. The largest gain was 0.00 J/m², or 0% of their mean surface energy. The records give the forms so found, but a film with no such start may have missed as much."], "members": [{"member": "HfO2", "note": "A film that we count as having left this phase is 0.09 J/m² lower in r²SCAN+rVV10. It was cut through a plane of cations, which left at least one face grooved or stepped, with its outer plane only partly filled. Its layers here are equal groups of cations in order of their heights as cut, and one may span two planes.", "r²SCAN+rVV10": -0.16}, {"member": "ZrO2", "note": "A film that we count as having left this phase is 0.09 J/m² lower in r²SCAN+rVV10. It was cut through a plane of cations, which left at least one face grooved or stepped, with its outer plane only partly filled. Its layers here are equal groups of cations in order of their heights as cut, and one may span two planes.", "r²SCAN+rVV10": -0.1}, {"member": "Hf0.5Zr0.5O2", "note": "A film that we count as having left this phase is 0.09 J/m² lower in r²SCAN+rVV10. Its cut leaves two unlike faces.", "r²SCAN+rVV10": 0.88}]}]}